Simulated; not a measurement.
{"formula": "KCu2AsBr6", "space_group": "R-3", "property": "effective masses", "method": {"name": "r²SCAN+rVV10 without spin–orbit coupling or phonons, as the bare bands' conductivity masses, averaged over each edge's carriers at 300 K", "program": "The DFT code and BoltzTraP2 26.3.1", "known_error": "We have no test on bands as narrow as its holes', whose masses depend strongly on the functional, and whose real carriers often hop as small polarons, while in our tests the electrons' masses of 12 semiconductors were 8% off HSE06's."}, "notes": ["A carrier's mass is the harmonic mean over directions.", "The distance to the next band is the least at one k-point, among the states within 0.1 eV of the edge.", "Spin–orbit coupling splits a degenerate valence top, and can make the holes' density-of-states mass lighter.", "Values are capped at 50 mₑ. A heavier mass is only rough, and the interpolation's noise can make it far too light.", "Coordinates of k are in the reciprocal axes of the conventional cell.", "The remaining notes are on the crystal's structure and ground state.", "r²SCAN binds monovalent Cu in halides too weakly against divalent Cu and the metal, by 0.3 to 0.5 eV for each Cu atom in our tests against measurement. So it makes the real CuCl, CuBr and CuI unstable, and halides with less Cu too stable.", "r²SCAN+rVV10 puts Cu's and Ag's filled d levels too high, so such a compound's gap is typically 1 to 2 eV too narrow, and can close."], "caution": "Some of these results are doubtful; see the notes after them.", "values": {"electron_mass_mₑ": 0.96, "electron_masses_by_direction_mₑ": {"in the ab plane": 0.65, "along c": 18}, "electron_density_of_states_mass_mₑ": 2.1, "effective_density_of_conduction_states_at_300_K_per_cm3": 7.4e+19, "conduction_bottom_at": "near k = (0, 0, 1)", "distance_to_the_next_conduction_band_eV": 0.35, "hole_mass_mₑ": 5.7, "hole_masses_by_direction_mₑ": {"in the ab plane": 3.8, "along c": "over 50"}, "hole_density_of_states_mass_mₑ": 14, "effective_density_of_valence_states_at_300_K_per_cm3": 1.3e+21, "valence_top_at": "zone-boundary point k = (0, 0, 1.5)", "distance_to_the_next_valence_band_eV": 0.0}, "structure": {"cell": {"a": 7.077, "c": 20.451}, "sites": [["K", "3a", 0, 0, 0], ["Cu", "6c", 0, 0, 0.2313], ["As", "3b", 0, 0, 0.5], ["Br", "18f", 0.0132, 0.3717, 0.0914]], "relaxed_in": "r²SCAN+rVV10", "starting_structure": "a calculated one from the Alexandria database"}, "ground_state": {"method": "r²SCAN+rVV10", "program": "dft", "energy_above_hull_meV_per_atom": 86, "magnetic_order": "none"}, "notes_on_the_results": {"notes": ["The valence band comes within 0.02 eV of its top at a point near k = (0, 0, 1) too.", "Holes, whose edge lies at the zone-boundary point k = (0, 0, 1.5): 3.83 mₑ in the ab plane and 150 along c, with a harmonic mean of 5.68. Their band comes within 0.02 eV of that edge at a point near k = (0, 0, 1), where the gap counts as direct. Their density-of-states mass, with all bands and valleys, is 14.1 mₑ. Two bands meet at the edge, to within 5 meV.", "HSE06 puts the valence top near k = (0.65, −0.33, 0.06), so the holes' masses may differ from these."]}, "run_times": {"this_property": ["r²SCAN+rVV10 single point with band energies, 2 runs (10 atoms, 50 k-points): 7 s (bands at 1 k-point) and 12 s (bands at 36 k-points) on 4 vCPUs (Intel Xeon).", "r²SCAN+rVV10 single point with band energies, 4 runs (10 atoms, 50 k-points): from 10 s (bands at 267 k-points) to 14 s (bands at 320 k-points) on 16 vCPUs (Intel Xeon), summing to 47 s.", "BoltzTraP2, band interpolation and Boltzmann transport (10 atoms, 7 bands, 537 irreducible k-points): 7 s on 4 vCPUs (Intel Xeon).", "Together these used 14 vCPU-minutes."]}}